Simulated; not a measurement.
{"formula": "Sc6CoIn2", "space_group": "P-62m", "property": "optical response and colour of a metal", "method": {"name": "r²SCAN", "program": "dft", "known_error": "In our tests on 21 metals, its reflectance near 633 nm missed the measured one by 4 percentage points in the median, but by 19 to 28 in copper, TiN and AuAl₂, and in an earlier test by 38 in VN."}, "notes": ["The spectrum is that of independent particles, without local fields or spin–orbit coupling. The free electrons' damping isn't calculated, but taken as 0.1 eV. The transitions between bands are smeared by 0.1 eV, and their lifetimes, which would smooth peaks and dips, are left out.", "A reflectance is a flat surface's at normal incidence, and the colour is that of its mirror reflection in daylight. They and ε are means over polarisations. The film is free-standing and has that mean ε, and the sunlight is AM1.5G. The sphere is far smaller than the wavelength, and a value for a range is a mean over photon energy.", "These are the figures of the magnetic order that is given, and can change much with that order. The plasma energy and colour can be far off if the moments are false.", "The lowest plasmon is taken as the first energy at which ε₁ rises through zero with an ε₂ under 2, or under 5 if that zero is sharp. The strongest peak of energy loss can lie far higher. Over 8 eV ε₁ often grazes zero, so the plasmon can be many eV wide, and another zero could have counted. Its energy hasn't been tested against measurement.", "The remaining notes are on the crystal's structure and ground state.", "r²SCAN puts the magnetic metals Cr, Fe and Co too low in energy beside many of their compounds, so one that has been made can seem unstable, most of all where that element is among its competing phases.", "r²SCAN can give a metal moments that are too large, or that the real one lacks, and can choose the wrong order."], "values": {"unscreened_plasma_energy_of_free_electrons_eV": 2.63, "least_unscreened_plasma_energy_over_polarisations_eV": 1.6, "polarisation_of_plasmon_and_onset": "along c", "lowest_plasmon_eV": 13.14, "interband_onset_eV": null, "reflectance_percent": {"450 nm": 45, "550 nm": 43, "633 nm": 50, "650 nm": 50}, "permittivity_at_633_nm": {"ε1": -0.19, "ε2": 16}, "interband_ε2": {"0.5 eV": 39, "0.75 eV": 23, "1 eV": 27, "1.25 eV": 22, "1.5 eV": 20, "2 eV": 15, "3 eV": 12, "5 eV": 6.2}, "plasmonic_quality_−ε1/ε2_at_633_nm": 0.01, "colour_CIELAB": {"L*": 73, "a*": 5, "b*": 0, "C*": 5}, "sunlight_absorbed_by_an_opaque_piece_percent": 49, "daylight_through_a_10_nm_film_percent": 34, "width_of_hyperbolic_range_eV": 0.0, "absorption_of_a_small_sphere_in_water_um2_per_um3": {"400 to 700 nm": 18, "700 to 1350 nm": 5.9}, "mean_interband_ε2_from_800_to_2500_nm": 25}, "structure": {"cell": {"a": 8.162, "c": 3.455}, "sites": [["Sc", "3f", 0.3875, 0, 0], ["Sc", "3g", 0.7589, 0, 0.5], ["Co", "1a", 0, 0, 0], ["In", "2d", "1/3", "2/3", 0.5]], "relaxed_in": "r²SCAN", "starting_structure": "a calculated one from the Alexandria database"}, "ground_state": {"method": "r²SCAN", "program": "dft", "energy_above_hull_meV_per_atom": 32, "magnetic_order": "ferromagnetic"}, "notes_on_the_results": {"notes": ["The free electrons' plasma energy is 2.63 eV (1.6 across c and 4.0 along c). The plasmon is given for light polarised along c, where the crystal conducts best. That polarisation's ε₁ first rises through zero at 1.75 eV, but with an ε₂ of 15 that is too damped to count as a plasmon. The lowest zero that is sharp, or has little loss, is the plasmon at 13.14 eV.", "Up to 8 eV, the mean ε₂ of the transitions between bands has a local peak of 7.3 at 5.6 eV. For light polarised along c, the ε₂ of the transitions between bands is already over 1 at 0.3 eV, the lowest energy that is looked at, so no onset is given. A clear window, in which it stays under 1 just above the plasmon, is looked for only where the plasmon lies under 5 eV.", "The absorption of a small sphere of it in water has no strong, clear peak between 0.5 and 5 eV, but rises to 72 μm² per μm³ by 5 eV. The sphere's plasmon needs ε₁ near −3.5 and a small ε₂.", "From 0.3 eV, the lowest energy that is looked at, to 1.74 eV, ε₁ is negative for one polarisation and positive for another, and that is the widest of several such stretches. But to count as hyperbolic it has to be larger in size than ε₂ in both, and no such range is 0.05 eV wide. Within that stretch it comes nearest at 0.68 eV, where ε is 11 + 20i across c and −20 + 39i along c."]}, "run_times": {"this_property": ["r²SCAN single point with independent-particle optics (9 atoms, 504 k-points, 151 bands, k·p interpolation between the k-points, spin-polarised): 6.2 min on 4 vCPUs (Intel Xeon)."]}}